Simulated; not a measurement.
{"subject": "Diffusion of N along the Σ3 (112)[1-10] symmetric tilt boundary of Al (fcc)", "series": ["Solutes and the host's own atoms diffusing along the Σ3 (112)[1-10] symmetric tilt boundary of Al (fcc), in which the moving element changes", "Diffusion of N along grain boundaries of Al (fcc), in which the boundary changes", "Diffusion of N along the Σ3 (112)[1-10] symmetric tilt boundary of metals, in which the host changes"], "method": "Plane-wave PAW r²SCAN, at a cutoff of 510 eV, with no spin–orbit coupling, zero-point energy, tunnelling or entropy. The periodic cell has 128 sites and one defect, 8.9 Å from its images. Its size is fixed, as are the atoms at its second boundary, 13.4 Å away. The perfect crystal's cell has 108 sites, and meshes that are about as dense. A learned potential proposed the defect's forms and the hops between them, some of several atoms at once, within about 4.5 Å of the boundary. An optimiser of ours then relaxed on r²SCAN's forces the forms that might be lowest, and the forms and saddles of the lowest routes, aiming at 0.03 eV/Å, on 4 k-points and with a Gaussian smearing of 0.25 eV. Those runs had no spin. For some lesser hop it found only a path that stays under the route's top, and no saddle. Hops in which atoms pass from site to site in a ring round the cell were left out. Each relaxed hop was traced from end to end, in steps that move no atom by more than about 1 Å, so a short one may have no points but its ends and its top. No frequencies were calculated. Each energy is a single point on 26 k-points, with a search for lower electronic states, extrapolated from a smearing of 0.15 eV. There the program solves a few k-points and interpolates to the rest, and the search's trials take a coarser mesh. The other methods are such single points on r²SCAN's deciding structures, on 26 k-points, scaled to their own volume of Al: PBEsol (480 eV, lengths × 1.0048) and RPBE (480 eV, lengths × 1.0177). Lengths, charges and moments are r²SCAN's. A route is a chain of hops that carries N on without end, at least partly along the named direction, and its migration barrier is its highest point over that defect's lowest form. Each activation energy counts from the lowest state in its own cell, so where the boundary binds the mover it can have a higher one than the crystal and still carry more. An activation energy adds the cost of forming that defect from the lowest state of N in the same cell, with the host's atoms taken from or given to the perfect crystal. N was made to travel only as an interstitial.", "known_errors": "In random cases without a gap, a second search, twice as hard and on another potential, changed the easiest direction's value by 0.03 eV on average (2% of the mean value), and by over 0.1 eV in 4 of 32, and the other direction's by 0.02 eV on average (1% of the mean value), and by over 0.1 eV in 3 of 32. In tests, mostly of metals' grain boundaries, a new search in a cell of about twice the area changed the easiest direction's value by 0.15 eV on average (8% of the mean value), and by over 0.1 eV in 7 of 12, and the other direction's by 0.13 eV on average (6% of the mean value), and by over 0.1 eV in 3 of 11. One ordered boundary or interface at 0 K isn't a real one, which is more disordered and has many routes.", "lab_check": "This sort missed its lab check, of activation energies in metals. Differences between guests in one metal were off by 0.41 eV, or 148% of their measured size. Differences between metals' self-diffusion were off by 0.50 eV, or 54% of their measured size. Most guests' measurements are of the triple product, which includes segregation, and were compared with the route's top over the guest in the perfect crystal. The median of three of our higher-energy boundaries stood for a polycrystal. Each was taken in its easiest direction, though a real polycrystal needs the harder ones too.", "clean_boundary": {"method": "r²SCAN", "crystal": "fcc", "sigma": 3, "disorientation_deg": 60.0, "energy_J_m2": 0.508, "excess_volume_A": 0.34, "work_of_separation_J_m2": 1.65, "roomiest_hole_radius_A": 2.2, "roomiest_hole_radius_in_the_bulk_A": 2.0, "repeat_in_coincidence_cells": 1, "found_by": "A search of 2,424 trials on interatomic potentials, ranked by the learned PET-MAD, varied the grains' slide, the boundary's number of atoms and its repeat, at the crystal's composition. r²SCAN relaxed the lowest candidates, and this is the lowest of those that ended soundly, or the simplest that ties with it."}, "in_the_perfect_crystal": [{"defect": "N on a site", "searched": {"PET-MAD": {"starts": 5, "forms": 2}, "r²SCAN": {"forms": 2}}, "forms": [{"form": "A", "N": {"neighbours_A": {"Al": [1.84, 1.84, 1.93, 2.05]}, "next_atom_beyond_those_A": 2.72, "Voronoi_volume_A3": 10.4, "from_the_nearest_Al_site_A": 1.56}, "over_the_lowest_form_eV": {"r²SCAN": 0.0}}, {"form": "B", "N": {"neighbours_A": {"Al": [1.81, 1.81, 1.81]}, "next_atom_beyond_those_A": 3.3, "Voronoi_volume_A3": 14.0, "from_the_nearest_Al_site_A": 1.68}, "over_the_lowest_form_eV": {"r²SCAN": 0.06}}]}, {"defect": "N as an interstitial", "searched": {"PET-MAD": {"starts": 27, "forms": 3, "paths": 33}, "r²SCAN": {"forms": 2, "paths": 7, "further_tops_looked_at": 5}}, "forms": [{"form": "A", "N": {"neighbours_A": {"Al": [1.85, 1.85, 1.85, 1.85]}, "next_atom_beyond_those_A": 3.35, "Voronoi_volume_A3": 10.0}, "over_the_lowest_form_eV": {"r²SCAN": 0.0}}], "lowest_form_over_the_lowest_state_of_N_here_eV": {"r²SCAN": 0.0, "PBEsol": 0.0, "RPBE": 0.0}, "main_hops": [{"hop": 1, "between_forms": ["A", "A"], "atoms_that_move_A": [["N", 2.82]], "N_at_the_top": {"neighbours_A": {"Al": [1.83, 1.83, 1.91, 2.2]}, "next_atom_beyond_those_A": 2.67, "Voronoi_volume_A3": 9.7}, "top_over_its_two_ends_eV": {"r²SCAN": [1.06, 1.06]}, "top_over_the_lowest_form_eV": {"r²SCAN": 1.06}}], "lowest_route_in_any_direction": {"hops_in_a_repeat": 1, "repeat_A": 2.83, "highest_hop": 1, "migration_barrier_eV": {"r²SCAN": 1.06, "PBEsol": 0.9, "RPBE": 0.91}}}], "at_the_boundary": [{"defect": "N on a site", "searched": {"PET-MAD": {"starts": 26, "forms": 11}, "r²SCAN": {"forms": 3}}, "forms": [{"form": "A", "N": {"height_A": 1.01, "neighbours_A": {"Al": [1.87, 1.87, 1.87, 1.89]}, "next_atom_beyond_those_A": 3.4, "Voronoi_volume_A3": 11.0, "from_the_nearest_Al_site_A": 1.68, "Bader_charge_e": -2.59}, "over_the_lowest_form_eV": {"r²SCAN": 0.0}}, {"form": "B", "N": {"height_A": 2.15, "neighbours_A": {"Al": [1.86, 1.86, 1.87, 1.88]}, "next_atom_beyond_those_A": 3.29, "Voronoi_volume_A3": 10.6, "from_the_nearest_Al_site_A": 1.66}, "over_the_lowest_form_eV": {"r²SCAN": 0.04}}], "lowest_form_over_the_lowest_state_of_N_here_eV": {"r²SCAN": 0.84, "PBEsol": 0.89, "RPBE": 0.68}}, {"defect": "N as an interstitial", "searched": {"PET-MAD": {"starts": 85, "forms": 49, "paths": 1136}, "r²SCAN": {"forms": 42, "paths": 55, "further_tops_looked_at": 161}}, "forms": [{"form": "A", "N": {"height_A": 0.05, "neighbours_A": {"Al": [1.95, 1.95, 2.0, 2.02, 2.03]}, "next_atom_beyond_those_A": 3.41, "Voronoi_volume_A3": 10.2}, "over_the_lowest_form_eV": {"r²SCAN": 0.0}}, {"form": "B", "N": {"height_A": 0.22, "neighbours_A": {"Al": [1.95, 1.96, 2.0, 2.0, 2.01]}, "next_atom_beyond_those_A": 3.45, "Voronoi_volume_A3": 10.1, "Bader_charge_e": -2.7}, "over_the_lowest_form_eV": {"r²SCAN": 0.12}}, {"form": "C", "N": {"height_A": 2.75, "neighbours_A": {"Al": [1.88, 1.88, 1.91, 1.91]}, "next_atom_beyond_those_A": 2.95, "Voronoi_volume_A3": 10.6, "Bader_charge_e": -2.55}, "over_the_lowest_form_eV": {"r²SCAN": 0.28}}, {"form": "D", "N": {"height_A": 0.87, "neighbours_A": {"Al": [1.86, 1.88, 1.88, 1.89]}, "next_atom_beyond_those_A": 3.16, "Voronoi_volume_A3": 10.6}, "over_the_lowest_form_eV": {"r²SCAN": 0.4}}, {"form": "E", "N": {"height_A": 0.72, "neighbours_A": {"Al": [1.9, 1.98, 1.99, 2.02, 2.03]}, "next_atom_beyond_those_A": 3.29, "Voronoi_volume_A3": 9.7, "Bader_charge_e": -2.76}, "over_the_lowest_form_eV": {"r²SCAN": 0.45}}, {"form": "F", "N": {"height_A": 2.82, "neighbours_A": {"Al": [1.85, 1.85, 1.86, 1.87]}, "next_atom_beyond_those_A": 3.29, "Voronoi_volume_A3": 10.1, "Bader_charge_e": -2.56}, "over_the_lowest_form_eV": {"r²SCAN": 0.51}}, {"form": "G", "N": {"height_A": 3.91, "neighbours_A": {"Al": [1.85, 1.85, 1.87, 1.89]}, "next_atom_beyond_those_A": 3.25, "Voronoi_volume_A3": 10.2}, "over_the_lowest_form_eV": {"r²SCAN": 0.54}}, {"form": "H", "N": {"height_A": 1.86, "neighbours_A": {"Al": [1.88, 1.88, 1.88, 1.88]}, "next_atom_beyond_those_A": 3.03, "Voronoi_volume_A3": 10.3}, "over_the_lowest_form_eV": {"r²SCAN": 0.58}}, {"form": "I", "N": {"height_A": 2.34, "neighbours_A": {"Al": [1.94, 2.02, 2.02, 2.03, 2.03]}, "next_atom_beyond_those_A": 2.81, "Voronoi_volume_A3": 9.6, "Bader_charge_e": -2.75}, "over_the_lowest_form_eV": {"r²SCAN": 0.94}}, {"form": "J", "N": {"height_A": 1.57, "neighbours_A": {"Al": [1.9, 1.97, 1.99, 2.01, 2.04]}, "next_atom_beyond_those_A": 3.29, "Voronoi_volume_A3": 9.7}, "over_the_lowest_form_eV": {"r²SCAN": 0.98}}], "lowest_form_over_the_lowest_state_of_N_here_eV": {"r²SCAN": 0.0, "PBEsol": 0.0, "RPBE": 0.0}, "main_hops": [{"hop": 1, "between_forms": ["E", "D"], "atoms_that_move_A": [["N", 1.5]], "N_at_the_top": {"height_A": 0.67, "neighbours_A": {"Al": [1.84, 1.85, 1.89]}, "next_atom_beyond_those_A": 2.37, "Voronoi_volume_A3": 10.7}, "top_over_its_two_ends_eV": {"r²SCAN": [0.53, 0.57]}, "top_over_the_lowest_form_eV": {"r²SCAN": 0.98}}, {"hop": 2, "between_forms": ["B", "J"], "atoms_that_move_A": [["N", 2.34]], "N_at_the_top": {"height_A": 0.04, "neighbours_A": {"Al": [1.86, 1.86, 1.9]}, "next_atom_beyond_those_A": 2.34, "Voronoi_volume_A3": 10.8, "Bader_charge_e": -2.53}, "top_over_its_two_ends_eV": {"r²SCAN": [1.07, 0.21]}, "top_over_the_lowest_form_eV": {"r²SCAN": 1.19}}, {"hop": 3, "between_forms": ["G", "C"], "atoms_that_move_A": [["N", 2.03]], "N_at_the_top": {"height_A": 2.98, "neighbours_A": {"Al": [1.9, 1.93, 1.95, 1.96]}, "next_atom_beyond_those_A": 2.63, "Voronoi_volume_A3": 10.0}, "top_over_its_two_ends_eV": {"r²SCAN": [0.67, 0.93]}, "top_over_the_lowest_form_eV": {"r²SCAN": 1.21}}, {"hop": 4, "between_forms": ["H", "I"], "atoms_that_move_A": [["N", 1.47]], "N_at_the_top": {"height_A": 1.92, "neighbours_A": {"Al": [1.87, 1.9, 1.92, 2.2, 2.41]}, "next_atom_beyond_those_A": 3.05, "Voronoi_volume_A3": 10.3}, "top_over_its_two_ends_eV": {"r²SCAN": [0.64, 0.28]}, "top_over_the_lowest_form_eV": {"r²SCAN": 1.22}}, {"hop": 5, "between_forms": ["J", "F"], "atoms_that_move_A": [["N", 1.53]], "N_at_the_top": {"height_A": 2.21, "neighbours_A": {"Al": [1.84, 1.85, 1.9]}, "next_atom_beyond_those_A": 2.18, "Voronoi_volume_A3": 10.2, "Bader_charge_e": -2.63}, "top_over_its_two_ends_eV": {"r²SCAN": [0.28, 0.74]}, "top_over_the_lowest_form_eV": {"r²SCAN": 1.26}}], "lowest_route_along_[1-10]": {"hops_in_a_repeat": 2, "repeat_A": {"[1-10]": 2.82, "[11-1]": 0.0}, "highest_hop": 1, "migration_barrier_eV": {"r²SCAN": 0.98, "PBEsol": 0.89, "RPBE": 0.79}}, "lowest_route_along_[11-1]": {"hops_in_a_repeat": 12, "repeat_A": {"[1-10]": 5.65, "[11-1]": 6.92}, "highest_hop": 5, "migration_barrier_eV": {"r²SCAN": 1.26, "PBEsol": 1.07, "RPBE": 0.98}}}], "result": {"in the perfect crystal": {"carried_in_r²SCAN_by": "N as an interstitial", "activation_energy_eV": {"r²SCAN": 1.06, "PBEsol": 0.9, "RPBE": 0.91}}, "along [1-10]": {"carried_in_r²SCAN_by": "N as an interstitial", "activation_energy_eV": {"r²SCAN": 0.98, "PBEsol": 0.89, "RPBE": 0.79}}, "along [11-1]": {"carried_in_r²SCAN_by": "N as an interstitial", "activation_energy_eV": {"r²SCAN": 1.26, "PBEsol": 1.07, "RPBE": 0.98}}, "segregation_energy_eV_negative_if_bound": {"r²SCAN": -0.6, "PBEsol": -0.44, "RPBE": -0.34}, "easiest_top_over_the_lowest_state_in_the_perfect_crystal_eV": {"r²SCAN": 0.38, "PBEsol": 0.46, "RPBE": 0.45}, "easiest_direction_less_the_perfect_crystal_eV": {"r²SCAN": -0.08, "PBEsol": -0.01, "RPBE": -0.12}, "agreement": "In r²SCAN and RPBE the activation energy is lower along the boundary. In PBEsol the difference is within 0.05 eV of zero. They span 0.11 eV, or 92% of the largest.", "with_the_segregation_energy_counted": {"about": "That difference plus the segregation energy is the change in the activation energy of the flux of N, while it's dilute and in equilibrium with the perfect crystal. A strongly bound one soon fills its sites, and then gains less.", "easiest_direction_less_the_perfect_crystal_eV": {"r²SCAN": -0.68, "PBEsol": -0.44, "RPBE": -0.46}, "agreement": "The methods agree on the sign. In r²SCAN, PBEsol and RPBE that flux has a lower activation energy along the boundary. They span 0.24 eV, or 35% of the largest."}, "log10_rates": {"about": "The common logarithm of (kT/h) exp(−E/kT), per second, with that activation energy as E. The prefactor is assumed, and entropies and correlation are left out, so it may be off by a few powers of ten.", "at_100_C": {"easiest direction": {"r²SCAN": -0.3, "PBEsol": 0.9, "RPBE": 2.2, "spread": 2.5}, "perfect crystal": {"r²SCAN": -1.4, "PBEsol": 0.7, "RPBE": 0.6, "spread": 2.1}}, "at_400_C": {"easiest direction": {"r²SCAN": 5.8, "PBEsol": 6.5, "RPBE": 7.2, "spread": 1.4}, "perfect crystal": {"r²SCAN": 5.2, "PBEsol": 6.4, "RPBE": 6.3, "spread": 1.2}}}}, "structures": {"of": "N as an interstitial, at the boundary, relaxed in r²SCAN", "cell_A": [[5.6493, 6.9189, 0.0], [-5.6493, 6.9189, 0.0], [0.0, 0.0, 26.7754]], "boundary_at_z_A": 13.39, "symbols": "Al Al Al Al Al Al Al Al Al Al Al Al Al Al Al Al Al Al Al Al Al Al Al Al Al Al Al Al Al Al Al Al Al Al Al Al Al Al Al Al Al Al Al Al Al Al Al Al Al Al Al Al Al Al Al Al Al Al Al Al Al Al Al Al Al Al Al Al Al Al Al Al Al Al Al Al Al Al Al Al Al Al Al Al Al Al Al Al Al Al Al Al Al Al Al Al Al Al Al Al Al Al Al Al Al Al Al Al Al Al Al Al Al Al Al Al Al Al Al Al Al Al Al Al Al Al Al Al N", "lowest_form_A": [[-0.71, 11.77, 0.65], [-2.12, 9.58, 1.68], [-2.12, 13.43, 25.64], [-0.71, 8.85, 26.27], [2.12, 4.85, 0.65], [0.71, 2.66, 1.68], [0.71, 6.51, 25.64], [2.12, 1.93, 26.27], [2.12, 11.77, 0.65], [0.71, 9.58, 1.68], [0.71, 13.43, 25.64], [2.12, 8.85, 26.27], [4.94, 11.77, 0.65], [3.53, 9.58, 1.68], [3.53, 13.43, 25.64], [4.94, 8.85, 26.27], [-0.7, 7.24, 2.2], [-2.12, 11.92, 3.14], [-0.71, 9.6, 4.05], [-2.12, 7.3, 4.75], [-0.71, 11.93, 5.6], [-2.12, 9.61, 6.44], [-0.71, 7.31, 7.23], [-2.12, 11.92, 8.05], [-0.71, 9.63, 8.88], [-2.12, 7.31, 9.69], [-0.71, 11.94, 10.51], [-2.13, 9.62, 11.3], [-0.72, 7.31, 12.23], [-2.15, 11.87, 12.89], [-2.1, 8.99, 14.03], [-0.74, 11.13, 15.09], [-2.16, 13.47, 15.61], [-0.72, 8.81, 16.54], [-2.14, 11.12, 17.43], [-0.72, 13.43, 18.13], [-2.13, 8.81, 18.98], [-0.72, 11.13, 19.84], [-2.12, 13.44, 20.62], [-0.72, 8.83, 21.43], [-2.12, 11.14, 22.27], [-0.71, 13.45, 23.11], [-2.12, 8.83, 23.86], [-0.7, 11.14, 24.7], [2.12, 0.33, 2.19], [0.71, 5.0, 3.14], [2.12, 2.69, 4.05], [0.71, 0.38, 4.74], [2.12, 5.01, 5.6], [0.7, 2.69, 6.45], [2.11, 0.4, 7.23], [0.7, 5.01, 8.04], [2.12, 2.7, 8.87], [0.7, 0.41, 9.73], [2.11, 5.01, 10.47], [0.69, 2.72, 11.27], [2.17, 0.42, 12.22], [0.68, 5.0, 12.89], [0.69, 2.05, 13.96], [2.08, 4.23, 15.07], [0.69, 6.57, 15.6], [2.08, 1.86, 16.49], [0.69, 4.2, 17.43], [2.1, 6.52, 18.15], [0.69, 1.89, 18.97], [2.1, 4.21, 19.84], [0.7, 6.52, 20.63], [2.11, 1.91, 21.43], [0.7, 4.22, 22.27], [2.12, 6.53, 23.11], [0.7, 1.91, 23.87], [2.12, 4.22, 24.7], [2.12, 7.25, 2.2], [0.71, 11.92, 3.14], [2.12, 9.6, 4.05], [0.7, 7.3, 4.74], [2.11, 11.93, 5.6], [0.7, 9.61, 6.45], [2.11, 7.31, 7.24], [0.7, 11.94, 8.07], [2.1, 9.63, 8.88], [0.69, 7.32, 9.71], [2.09, 11.94, 10.51], [0.69, 9.61, 11.34], [2.1, 7.31, 12.23], [0.69, 11.96, 12.94], [0.68, 8.92, 14.05], [2.1, 11.14, 15.09], [0.68, 13.49, 15.38], [2.1, 8.81, 16.54], [0.69, 11.13, 17.44], [2.1, 13.43, 18.13], [0.7, 8.81, 18.99], [2.11, 11.13, 19.84], [0.7, 13.44, 20.64], [2.12, 8.83, 21.43], [0.7, 11.14, 22.27], [2.12, 13.45, 23.11], [0.71, 8.83, 23.87], [2.12, 11.14, 24.7], [4.94, 7.25, 2.2], [3.53, 11.92, 3.14], [4.95, 9.61, 4.05], [3.53, 7.3, 4.75], [4.94, 11.93, 5.6], [3.52, 9.61, 6.45], [4.94, 7.31, 7.23], [3.52, 11.93, 8.04], [4.93, 9.62, 8.87], [3.51, 7.32, 9.69], [4.93, 11.93, 10.47], [3.52, 9.61, 11.3], [4.85, 7.34, 12.22], [3.52, 11.87, 12.88], [3.47, 9.0, 14.03], [4.93, 11.15, 15.06], [3.53, 13.47, 15.62], [4.94, 8.78, 16.48], [3.52, 11.13, 17.43], [4.93, 13.44, 18.15], [3.52, 8.81, 18.98], [4.93, 11.13, 19.84], [3.52, 13.44, 20.62], [4.94, 8.83, 21.43], [3.53, 11.14, 22.27], [4.94, 13.45, 23.11], [3.53, 8.83, 23.86], [4.94, 11.14, 24.7], [0.68, 0.09, 13.43]], "top_of_the_easiest_route_A": [[-0.71, 11.77, 0.65], [-2.12, 9.58, 1.68], [-2.12, 13.43, 25.64], [-0.71, 8.85, 26.27], [2.12, 4.85, 0.65], [0.71, 2.66, 1.68], [0.71, 6.51, 25.64], [2.12, 1.93, 26.27], [2.12, 11.77, 0.65], [0.71, 9.58, 1.68], [0.71, 13.43, 25.64], [2.12, 8.85, 26.27], [4.94, 11.77, 0.65], [3.53, 9.58, 1.68], [3.53, 13.43, 25.64], [4.94, 8.85, 26.27], [-0.7, 7.24, 2.2], [-2.11, 11.91, 3.14], [-0.7, 9.59, 4.04], [-2.11, 7.28, 4.73], [-0.7, 11.9, 5.58], [-2.11, 9.59, 6.43], [-0.69, 7.27, 7.2], [-2.12, 11.89, 8.04], [-0.68, 9.59, 8.83], [-2.11, 7.29, 9.66], [-0.69, 11.93, 10.45], [-1.99, 9.65, 11.22], [-0.74, 7.35, 12.21], [-2.17, 11.87, 12.89], [-2.31, 9.02, 13.91], [-0.79, 11.13, 15.07], [-2.2, 13.47, 15.63], [-0.8, 8.82, 16.53], [-2.2, 11.13, 17.45], [-0.79, 13.44, 18.19], [-2.18, 8.82, 19.01], [-0.76, 11.14, 19.86], [-2.17, 13.45, 20.65], [-0.75, 8.84, 21.44], [-2.15, 11.14, 22.29], [-0.73, 13.45, 23.12], [-2.14, 8.83, 23.87], [-0.72, 11.14, 24.71], [2.12, 0.32, 2.18], [0.71, 4.99, 3.14], [2.13, 2.67, 4.04], [0.72, 0.36, 4.74], [2.13, 4.98, 5.59], [0.72, 2.67, 6.44], [2.14, 0.36, 7.21], [0.71, 4.97, 8.05], [2.13, 2.66, 8.88], [0.7, 0.34, 9.62], [2.12, 4.99, 10.49], [0.76, 2.74, 11.29], [2.2, 0.17, 12.04], [0.64, 5.12, 12.92], [0.51, 2.01, 14.33], [2.02, 4.25, 15.09], [0.61, 6.57, 15.64], [2.05, 1.9, 16.56], [0.62, 4.22, 17.46], [2.04, 6.53, 18.16], [0.64, 1.9, 19.02], [2.06, 4.22, 19.86], [0.65, 6.53, 20.64], [2.08, 1.92, 21.46], [0.67, 4.23, 22.29], [2.09, 6.54, 23.12], [0.69, 1.92, 23.88], [2.1, 4.23, 24.71], [2.12, 7.24, 2.2], [0.71, 11.91, 3.14], [2.13, 9.59, 4.04], [0.72, 7.27, 4.74], [2.13, 11.91, 5.59], [0.72, 9.58, 6.42], [2.13, 7.27, 7.22], [0.71, 11.89, 8.01], [2.14, 9.56, 8.86], [0.7, 7.27, 9.7], [2.12, 11.84, 10.42], [0.76, 9.58, 11.29], [2.12, 7.32, 12.21], [0.65, 11.83, 12.88], [0.62, 8.94, 14.04], [2.05, 11.14, 15.08], [0.61, 13.44, 15.72], [2.03, 8.82, 16.54], [0.62, 11.13, 17.45], [2.05, 13.46, 18.16], [0.63, 8.82, 18.99], [2.06, 11.15, 19.86], [0.66, 13.45, 20.65], [2.07, 8.84, 21.46], [0.67, 11.15, 22.29], [2.1, 13.45, 23.12], [0.69, 8.84, 23.88], [2.11, 11.14, 24.71], [4.95, 7.25, 2.19], [3.54, 11.91, 3.14], [4.95, 9.59, 4.04], [3.54, 7.27, 4.73], [4.96, 11.9, 5.59], [3.54, 9.58, 6.44], [4.94, 7.28, 7.21], [3.54, 11.89, 8.02], [4.96, 9.58, 8.87], [3.55, 7.27, 9.71], [4.93, 11.9, 10.48], [3.59, 9.56, 11.3], [4.99, 7.31, 12.28], [3.5, 11.82, 12.88], [3.44, 8.92, 14.05], [4.85, 11.17, 15.09], [3.43, 13.54, 15.53], [4.81, 8.82, 16.65], [3.44, 11.15, 17.45], [4.86, 13.45, 18.15], [3.45, 8.83, 19.03], [4.89, 11.15, 19.86], [3.49, 13.45, 20.65], [4.9, 8.84, 21.45], [3.5, 11.15, 22.29], [4.92, 13.46, 23.12], [3.51, 8.84, 23.87], [4.93, 11.14, 24.71], [1.31, 1.64, 12.72]]}, "run_times": ["search for forms and paths on the learned potential PET-MAD, 49 runs (108 to 129 atoms): 2 to 3,943 s each on 8 vCPUs (AMD EPYC, AMD EPYC 9755, Intel Xeon).", "search for forms and paths on the learned potential PET-MAD, 2 runs (129 atoms): 169 to 6,681 s each on 16 vCPUs (AMD EPYC, AMD EPYC 9755).", "force constants on the learned potential PET-MAD, from which DFT's optimiser starts, 37 runs (128 to 129 atoms): 31 to 375 s each on 8 vCPUs (AMD EPYC, AMD EPYC 9755, Intel Xeon).", "r²SCAN relaxations of forms, paths and saddles in the DFT code, 43 runs (128 to 129 atoms): 8 to 252 s each on one H100.", "r²SCAN single point, with a search for lower electronic states, in the DFT code, 22 runs (108 to 129 atoms): 15 to 28 s each on one H100.", "PBEsol stresses of the perfect crystal, for its lattice, in the DFT code (1 atoms): 4 s on 16 vCPUs (AMD EPYC).", "PBEsol single point, with a search for lower electronic states, in the DFT code, 10 runs (108 to 129 atoms): 13 to 22 s each on one H100.", "RPBE stresses of the perfect crystal, for its lattice, in the DFT code (1 atoms): 4 s on 16 vCPUs (AMD EPYC).", "RPBE single point, with a search for lower electronic states, in the DFT code, 10 runs (108 to 129 atoms): 13 to 22 s each on one H100.", "r²SCAN relaxations of forms, paths and saddles in the DFT code, 15 runs (108 to 109 atoms): 35 to 2,022 s each on 8 vCPUs (AMD EPYC 9755).", "r²SCAN single point, with a search for lower electronic states, in the DFT code (108 atoms): 138 s on 8 vCPUs (AMD EPYC).", "PBEsol single point, with a search for lower electronic states, in the DFT code (108 atoms): 62 s on 8 vCPUs (AMD EPYC).", "RPBE single point, with a search for lower electronic states, in the DFT code (108 atoms): 65 s on 8 vCPUs (AMD EPYC)."]}